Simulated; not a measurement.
{"formula": "PbSe3", "space_group": "P2_1/m", "property": "surface energy and band edges", "of": {"face": "(1 0 -1)", "termination": "Se, with Se at 0.61 Å and Pb at 0.70 Å beneath it as cut"}, "method": {"name": "r²SCAN+rVV10 on a slab, with HSE06 for the band edges that are marked so", "program": "dft", "known_error": "In our tests on ten faces, ionisation energies were on average 0.4 eV off in HSE06 and 0.8 in r²SCAN, and up to 1.1 and 1.7 too low (MgO), and seven faces' affinities 0.3 and 0.4 eV off on average, and up to 0.9 and 1.2; the surface energy is untested."}, "notes": ["Layers, chains or molecules can stay where the learned potential left them, with forces under the limit, so the outer atoms' moves are unsure.", "The cut breaks 4.8 Pb–Se (3.12 Å) bonds per nm², for the two new faces together.", "The slab is bare and stoichiometric. A learned potential (PET-OMat) chose its cut and starting positions, from which r²SCAN+rVV10 relaxed it, with its middle held. A reconstruction may have been missed.", "The remaining notes are on the crystal's structure and ground state.", "Without spin–orbit coupling, the gap in r²SCAN+rVV10 of a compound of Pb, Bi or Po can be far wider than the real one, as it is in PbTe and Bi₂Te₃."], "caution": "The crystal's structure or ground state is in some doubt; see the notes after the results.", "structure": {"cell": {"a": 6.066, "b": 4.195, "c": 9.632, "beta": 105.53}, "sites": [["Pb", "2e", 0.2191, 0.25, 0.4126], ["Se", "2e", 0.6929, 0.25, 0.3772], ["Se", "2e", 0.7371, 0.25, -0.0548], ["Se", "2e", 1.0277, 0.25, 0.8506]], "relaxed_in": "r²SCAN+rVV10", "starting_structure": "a calculated one from the Alexandria database", "slab": {"atoms": 32, "thickness_A": 22.7, "surface_cell": {"a": 4.19, "b": 9.91, "gamma": 90.0}}}, "values": {"surface_energy_J_per_m2": 0.25, "ionisation_energy_eV": 4.89, "electron_affinity_eV": 4.59, "ionisation_energy_hse06_eV": 4.99, "electron_affinity_hse06_eV": 4.51, "gap_at_face_eV": 0.3, "tensile_surface_stress_averaged_over_directions_N_per_m": 0.1, "outer_atoms_move_out_from_slab_middle_A": {"Se": 0.02}}, "ground_state": {"method": "r²SCAN+rVV10", "program": "dft", "energy_above_hull_meV_per_atom": 93, "magnetic_order": "none"}, "notes_on_the_results": {"notes": ["The values leave out spin–orbit coupling, which takes the crystal's gap from 0.30 to 0.25 eV, and can move both band edges.", "The remaining notes are on the crystal's structure and ground state.", "The crystal's relaxation moved far from the starting structure."]}, "run_times": {"this_property": ["The learned potential PET-OMat, first guess at the structure, which DFT may not use (8 atoms): 10 s on 4 vCPUs (Intel Xeon).", "The learned potential PET-OMat, screening and relaxations of candidate slabs, 3 runs (at most 128 atoms): from 50 s (1 face) to 3.7 min (13 faces) on 16 vCPUs (AMD EPYC), summing to 5.7 min.", "r²SCAN+rVV10 single point, 6 runs (cell with vacuum): from 12 s (16 atoms, 12 k-points) to 2.2 min (24 atoms, 35 k-points) on 4 vCPUs, summing to 5.8 min.", "r²SCAN+rVV10 single point, 4 runs (21 k-points, cell with vacuum): from 21 s (24 atoms) to 32 s (32 atoms) on 16 vCPUs (Intel Xeon), summing to 1.9 min.", "r²SCAN+rVV10 single point, 3 runs (8 atoms): from 9 s (126 k-points) to 31 s (140 k-points) on 4 vCPUs (Intel Xeon), summing to 59 s.", "r²SCAN+rVV10 relaxation in a fixed cell, 2 runs (24 k-points, cell with vacuum, 7 steps): 2.8 min (16 atoms) and 3.1 min (24 atoms) on 4 vCPUs (Intel Xeon).", "r²SCAN+rVV10 relaxation in a fixed cell, 4 runs (18 k-points, cell with vacuum): from 39 s (32 atoms, 7 steps) to 1.8 min (24 atoms, 13 steps) on 16 vCPUs, summing to 5.0 min.", "r²SCAN+rVV10 single point with band energies, 3 runs (cell with vacuum): from 22 s to 24 s (both of those: 32 atoms, 21 k-points, bands at 21 k-points) on 16 vCPUs (AMD EPYC), summing to 69 s.", "r²SCAN+rVV10 single point with band energies, 2 runs (8 atoms, bands at 1 k-point): 7 s (72 k-points) and 8 s (80 k-points) on 4 vCPUs (AMD EPYC 9R45).", "HSE06 single point with band energies (8 atoms, 72 k-points, bands at 8 k-points): 25 s on 16 vCPUs (AMD EPYC).", "HSE06 single point, 3 runs (cell with vacuum): from 41 s (16 atoms, 12 k-points) to 2.9 min (24 atoms, 8 k-points) on 16 vCPUs, summing to 4.5 min.", "Together these used 5.8 vCPU-hours.", "These runs were for 3 cuts of its faces together."]}}